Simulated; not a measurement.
{"step": "Ru(C2H5)Cp(CO)2* → Ru(C2H5)(CO)2* + (Cp)*", "covered_by": "O*, 15 in the cell, or 8.9 a nm²", "abbreviations": {"Cp": "cyclopentadienyl, C5H5"}, "face": "Ru(10-15)", "about": "Part of a network of reactions for the thermal atomic layer deposition of Ru on itself. The slab was cut from the crystal at rev-vdW-DF2's lattice (a = 2.711, c = 4.276 Å), and is 7.2 Å thick, with its lowest 50% of atoms held. It has narrow (0001) terraces, between steps of both close-packed sorts. In rev-vdW-DF2's tests of this slab with Cl, CO and an adatom, a finer k-mesh than the energies' moved an energy of adsorption by up to 0.01 eV (0.6%), a wider cell (where the site was the same) by 0.01 eV (0.6%), and more held layers by 0.13 eV (7.0%), where the percentages are of those energies' mean size.", "method": "Plane-wave PAW DFT in our DFT code. rev-vdW-DF2 made the structures and vibrations, from starts that learned potentials proposed, and r²SCAN+rVV10, optB88-vdW and RPBE are single points on those structures. optB88-vdW is close kin to rev-vdW-DF2, so their agreement shows little. RPBE has no dispersion, so it binds large fragments too weakly, to the slab and to each other. A star marks what is adsorbed. Energies are electronic, with no zero-point energy unless they say so. PET-MAD ran with D3 dispersion. The slab is Ru100, with its lowest 50 atoms held, in a cell of 1.69 nm² by 25 Å, with a dipole correction. Its k-mesh is 2×2 shifted for structures and 2×2 shifted for energies, which are extrapolated from a Gaussian smearing of 0.2 eV. Each energy had a search for lower electronic states. rev-vdW-DF2's also tested for a magnet, and the other methods have spin only where it found one. In a bond or a structure the slab's atoms are marked (s) and the layer's (l), and z is from the slab's highest atom under the layer alone. Atoms count as bonded within 1.22 times the sum of their covalent radii plus 0.1 Å, and hollows of different stacking aren't told apart. Wavenumbers are with the slab held still, so by the reduced mass the stretch of a bond to one of its atoms is too low, by up to about half where that atom is much the lighter. The layer is held still too, so the stretch of a heavy atom's bond to one of its light atoms can be several times too low. The layer's copies are spectators, and whatever the equation names is added to them. Every structure has that same count, which stay whole on the slab but are arranged anew, and its energy is taken against the layer alone, as its own search arranged it, which needn't be the lowest way. What is added can squeeze the spectators into the rest of a small cell, which can cost more than on a wide face at this coverage. Only a metal atom that is added, bare or in a complex, may bond to spectators, and not if one of its ligands is their like. Any other bond to one counts as another species, and so as another step. Whether such a layer would form, or last at a process's temperature, isn't tested here. Each reactant and product is at its lowest found, in a cell of its own with the whole layer. But Ru(C2H5)Cp(CO)2* was sought by landing the free molecule, so a lower form may lie behind a barrier. A path may pass through such a form, and the values still count from the given one.", "the_layer_alone_in_rev-vdW-DF2": {"copies_by_their_bonds": {"O to 3 Ru": 12, "O to 2 Ru": 3}}, "search": "The learned potential PET-MAD began 32 scans, tried tops in 176 further arrangements of the spectators, and refined the lowest. DFT tried 1 of its lowest paths, and a lower one may exist. Moves between sites, of the spectators too, are taken to be faster than the step.", "known_errors": ["Against 15 barriers of small molecules on Ru, Rh, Ir and NiAl, derived from measurements (three are those of functionals that match molecular beams, one of them RPBE), the mean absolute error was 0.41 eV (46% of the mean size) in rev-vdW-DF2, 0.50 (55%) in r²SCAN+rVV10, 0.35 (39%) in optB88-vdW and 0.16 (18%) in RPBE. On average rev-vdW-DF2 put the 7 from the gas 0.56 eV (77%) too low, the 5 splittings on the surface 0.29 eV (31%) too low and the 3 recombinations 0.28 eV (22%) too high. In rev-vdW-DF2, 29 differences between them of over 0.2 eV (0.87 on average) were 58% off, and 86% had the right sign. So rev-vdW-DF2 missed our pass mark (0.2 eV and 25%, with differences under 50% off and 85% right in sign). RPBE met it. Trends between faces are barely tested. No measured case had a halogen, a precursor or a large ligand, or was on Mo or a silicide.", "In all 26 whole reactions that were checked against tabulated enthalpies (of metal halides, carbonyls and RuO₄), all four methods put the way from the gaseous precursor to the film too far uphill, by a mean 1.6 to 1.9 eV a molecule (47% to 57% of the mean size). Their spread doesn't show this error, and how it's shared among the steps is unknown.", "That check is of clean faces. Among spectators only two values were checked, water's binding among O on Ru and CO's barrier to burning among O on Rh (with 0.44 of a layer, against the measured 0.5), and the mean absolute error was 0.18 eV (20% of the mean size) in rev-vdW-DF2, 0.33 (37%) in r²SCAN+rVV10, 0.18 (21%) in optB88-vdW and 0.27 (30%) in RPBE. These are too few for a pass.", "A lower arrangement may exist. A fragment that is no step's reactant has seldom had such a start.", "Of 161 random states and tops on covered faces, a search twice as long from another seed found one lower by over 0.1 eV for 29 (18%), by 1.12 eV at most, and only a higher one for 25. It found one for 1 of the 2 that had none.", "In 14 random cases with no spin in the narrower cells, VASP's r²SCAN+rVV10 gave the saddles' heights over their two ends within 0.008 eV of this program's on average (1.0% of their mean size), and 0.04 eV at worst."], "outcome": "The top is a saddle that was converged on DFT's forces, with a negative curvature along its mode. DFT relaxations from its two sides gave the structures before and after it. Those could stop at 0.05 eV/Å, so either may be a shelf and no true minimum. It's the highest point of a path of several stages, not all of which DFT followed.", "top_above_the_reactants_eV": {"covered": {"rev-vdW-DF2": 1.8, "r²SCAN+rVV10": 1.63, "optB88-vdW": 1.82, "RPBE": 2.65, "range": "1.02 eV, 52% of their mean size (0.19 eV without RPBE)"}}, "top_above_the_free_molecule_eV": {"covered": {"rev-vdW-DF2": -0.15, "r²SCAN+rVV10": -0.5, "optB88-vdW": -0.25, "RPBE": 2.55, "range": "3.05 eV, 354% of their mean size (0.35 eV without RPBE)", "signs": "differ, but only by RPBE's"}}, "entrance": "PET-MAD pressed the molecule through the layer onto the slab and lifted it off in several ways, and DFT relaxed only the highest point of the lowest one or two, with the height of its centre held and springs that keep its bonds from stretching far, which can raise it. A point whose layer then moved by over 0.8 Å is passed over, so the easiest way in may be lower. It lay 3.8 Å from the slab, and at -0.27 eV against the free molecule in rev-vdW-DF2. So no clear barrier over the gas was seen, but the potential may hide one further in.", "rates": {"about": "By transition-state theory, at kT/h over the highest in free energy of the top and the two sides, with no tunnelling, diffusion or count of equivalent paths. Where two fragments meet, a constant is per site, and is to be multiplied by both coverages. The adsorbate's atoms vibrate harmonically on a rigid slab, with imaginary modes and those under 50 cm⁻¹ raised to that, which understates the entropy of what is loosely bound. They leave out the layer's own vibrations and the entropy of its arrangements. The products apart have no energy here, so no rise to them is counted.", "°C": [200, 300, 400], "forward": {"rev-vdW-DF2_zero_point_change_to_the_top_eV": -0.1, "rev-vdW-DF2_prefactor_over_the_top_at_300_°C_per_s": "5.1e+12", "log10_rate_constant_per_s": {"rev-vdW-DF2": [-5.4, -2.2, 0.1], "r²SCAN+rVV10": [-3.7, -0.8, 1.3], "optB88-vdW": [-5.7, -2.4, -0.1], "RPBE": [-14.5, -9.7, -6.3], "range": [10.8, 8.9, 7.6], "range_without_RPBE": [2.0, 1.6, 1.4]}}, "from_the_gas": {"about": "Of an ideal gas that is trapped at every collision, and then either leaves or takes this step, on 15 sites a nm². It assumes a free way to where the path begins, which may be a ready hole in the layer, so the real chance may be orders of magnitude lower.", "collisions_per_site_and_s_at_10_Pa": [5100.0, 4600.0, 4300.0], "log10_chance_per_collision_if_the_way_in_is_free": {"rev-vdW-DF2": [-4.6, -4.8, -4.9], "r²SCAN+rVV10": [-1.0, -1.8, -2.4], "optB88-vdW": [-3.6, -4.0, -4.3], "RPBE": [-33.3, -28.5, -25.2], "range": [32.3, 26.7, 22.8], "range_without_RPBE": [3.6, 3.0, 2.5]}}}, "in_rev-vdW-DF2": {"apart": {"Ru(C2H5)Cp(CO)2*": "Ru to 2 Ru; C to 1 Ru (×2); O to 1 Ru"}, "along_the_path": {"before": {"eV_against_the_top_on_the_structures_mesh": -0.34, "parting_Ru1–C17_Å": 2.22, "bonded": "Ru to 1 Ru; C to 1 Ru (×2); C to 2 Ru; O to 1 Ru; Ru to a spectator's O"}, "top": {"eV_against_the_top_on_the_structures_mesh": 0.0, "parting_Ru1–C17_Å": 2.81, "bonded": "Ru to 2 Ru; C to 1 Ru (×2); C to 2 Ru; O to 1 Ru; Ru to a spectator's O"}, "after": {"eV_against_the_top_on_the_structures_mesh": -1.18, "parting_Ru1–C17_Å": 3.74, "bonded": "Ru to 5 Ru; C to 1 Ru (×4); O to 1 Ru; Ru to a spectator's O (×2)"}}, "at_the_top": {"bonds_to_the_slab_Å": {"Ru1–Ru(s)": [2.7, 3.08], "C9–Ru(s)": [2.35], "C19–Ru(s)": [2.09, 2.42], "O20–Ru(s)": [2.16], "C21–Ru(s)": [1.96]}, "own_bonds_Å": {"Ru1–C2": 2.08, "Ru1–C5": 2.52, "C2–C5": 1.5, "C9–C11": 1.44, "C11–C13": 1.42, "C13–C15": 1.4, "C9–C17": 1.46, "C15–C17": 1.42, "Ru1–C19": 1.89, "C19–O20": 1.23, "Ru1–C21": 2.39, "C21–O22": 1.17}, "bader_charge_e": 0.17, "bader_charges_e": {"Ru1": 0.81, "C2": -0.09, "C5": -0.02, "C9": -0.14, "C11": -0.1, "C13": -0.01, "C15": -0.01, "C17": -0.1, "C19": 0.6, "O20": -1.06, "C21": 0.81, "O22": -1.08}, "work_function_eV": {"the_layer_alone": 5.91, "with_it": 5.29}, "wavenumbers_cm-1": "79i 49 78 79 97 99 114 124 139 147 156 179 196 207 236 245 285 299 333 370 419 432 463 501 552 563 576 700 742 747 776 803 821 828 890 898 915 983 996 1018 1048 1060 1096 1097 1115 1237 1292 1308 1364 1384 1402 1419 1424 1435 1548 1846 2650 2965 3017 3040 3061 3071 3096 3117 3129 3142", "to_the_nearest_spectators_Å": ["Ru1–O(l) 1.99", "H12–O(l) 2.52", "H12–O(l) 2.53"]}}, "notes": ["Ru(C2H5)Cp(CO)2* is bound differently on the clean face (Ru to 4 Ru; C to 1 Ru (×4); O to 1 Ru (×2); C to 3 Ru), so the two faces' values are of unlike states.", "The clean face's top is no saddle."], "run_times": ["a search for a fragment's layers with the learned potential PET-MAD (140 atoms): 4,876 s on 16 vCPUs (AMD EPYC).", "anneals by molecular dynamics, and relaxations with a learned potential, and not DFT (115 atoms): 141 s on one shared H100.", "relaxations with a learned potential, and not DFT (115 atoms): 2 s on one shared H100.", "rev-vdW-DF2 relaxation of a slab in our DFT code, 5 runs (115 atoms): 202 to 586 s each on 16 vCPUs (AMD EPYC, Intel Xeon).", "rev-vdW-DF2 single point on a slab in our DFT code, with a search for lower electronic states, 4 runs (115 to 137 atoms): 98 to 1,432 s each on 16 vCPUs (AMD EPYC, Intel Xeon).", "a search for a fragment's poses with the learned potential PET-MAD (122 atoms): 2,779 s on 16 vCPUs (AMD EPYC).", "a search for a step's saddles with the learned potential PET-MAD, 2 runs (122 to 137 atoms): 4,402 to 5,903 s each on 16 vCPUs (Intel Xeon).", "a search for a fragment's poses among spectators with the learned potential PET-MAD (137 atoms): 2,905 s on 16 vCPUs (Intel Xeon).", "rev-vdW-DF2 search for a saddle and its ends in our DFT code, with the learned potential PET-MAD choosing the steps (137 atoms): 2,900 s on 16 vCPUs (AMD EPYC).", "r²SCAN+rVV10 single point on a slab in our DFT code, with a search for lower electronic states, 2 runs (115 to 137 atoms): 477 to 517 s each on 16 vCPUs (AMD EPYC, Intel Xeon).", "optB88-vdW single point on a slab in our DFT code, with a search for lower electronic states, 2 runs (115 to 137 atoms): 82 to 102 s each on 16 vCPUs (AMD EPYC).", "RPBE single point on a slab in our DFT code, with a search for lower electronic states, 2 runs (115 to 137 atoms): 58 to 70 s each on 16 vCPUs (AMD EPYC).", "rev-vdW-DF2 force constants of an adsorbate by finite differences in our DFT code, 4 runs (137 atoms): 1,440 to 3,168 s each on 16 vCPUs (AMD EPYC, Intel Xeon)."]}